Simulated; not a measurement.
{"formula": "ZnTlSb", "space_group": "Pnma", "property": "refractive index and optical absorption", "method": {"name": "r²SCAN+rVV10 by independent particles, moved to HSE06's gap, without excitons, local fields, phonons or spin–orbit coupling", "program": "dft", "known_error": "In our test on PbTe, whose gap spin–orbit coupling nearly closes, this method falsely made it a solar cell of 28% efficiency."}, "notes": ["If p, d or f levels of Tl and Sb form a band edge, spin–orbit coupling mixes them, which can shrink the spread between polarisations.", "Coordinates of k are in the reciprocal axes of the conventional cell.", "The remaining notes are on the crystal's structure and ground state.", "With spin–orbit coupling a gap in r²SCAN+rVV10 is usually too narrow, so it needn't be nearer the real one than the gap without."], "caution": "Some of these results are doubtful; see the notes after them.", "structure": {"cell": {"a": 8.692, "b": 4.705, "c": 7.427}, "sites": [["Zn", "4c", 0.1577, 0.25, 0.0892], ["Tl", "4c", 0.4841, 0.25, 0.8365], ["Sb", "4c", 0.3262, 0.25, 0.3966]], "relaxed_in": "r²SCAN+rVV10", "starting_structure": "a calculated one, made by putting other elements into a structure from the Materials Project or the Crystallography Open Database and relaxing it with the learned potential PET-OMat"}, "values": {"refractive_index_at_long_wavelengths": 5.76, "electronic_permittivity": 33.2, "refractive_index_at_589_nm": 5.95, "refractive_index_at_589_nm_by_polarisation": {"along a": 6.03, "along b": 5.58, "along c": 6.37}, "birefringence_at_long_wavelengths": 0.755, "birefringence_at_589_nm": 0.789, "abbe_number": null, "onset_of_direct_absorption_at_1_per_μm_eV": 0.67, "onset_above_band_gap_eV": 0.32, "onset_of_direct_absorption_at_10_per_μm_eV": 1.01, "direct_absorption_at_589_nm_per_μm": 81, "efficiency_of_an_ideal_solar_cell_0.5_μm_thick_by_direct_absorption_percent": 6.8}, "ground_state": {"method": "r²SCAN+rVV10", "program": "dft", "energy_above_hull_meV_per_atom": 0, "magnetic_order": "none"}, "notes_on_the_results": {"notes": ["Spin–orbit coupling takes much of HSE06's gap, so this spectrum, which lacks it, may be far from the real one.", "Every transition is moved up by 0.17 eV, which makes the least direct gap 0.55 eV, as in HSE06. The band gap in HSE06 is 0.36 eV, and without phonons nothing is absorbed between the two.", "The transition across r²SCAN+rVV10's least direct gap, at a point near k = (0.21, 0, 0), is allowed: its Kane energy 2|p|²/m is 1.11 eV, as a mean over polarisations (0.00 along a, 0.00 along b and 3.3 along c).", "Some polarisation reaches 1 per μm at 0.55 eV, and at 0.78 eV all of them do, a spread of 0.22 eV. By axis, it is first reached at 0.72 eV along a, 0.78 eV along b and 0.55 eV along c.", "Up to 8 eV, the mean ε₂, smoothed by 0.1 eV, has a peak of 51 at 2.3 eV.", "Light of 589 nm lies above the direct gap, so the index there is the real part of a complex one, which we haven't tested and which can change fast with the wavelength. The mean index doesn't rise from 656 nm to 486, where it is 6.22 and 4.64, so it has no Abbe number.", "Sunlight (AM1.5G) offers 67.6 mA/cm² above the band gap of 0.36 eV, of which a film 500 nm thick on a mirror, with no reflection at its front, absorbs 61.7 by direct transitions. With only the radiative loss of a perfect absorber with that gap, a film's efficiency would be 6.8%.", "Spin–orbit coupling, which is left out, narrows the least direct gap by 0.16 eV, and may move the onsets by as much. A solar cell's efficiency could be far from this one.", "Spin–orbit coupling may invert these bands, which would make this spectrum's edge false.", "The onsets share the error of HSE06's gap. In our tests on 27 semiconductors to which it gave under 1 eV, HSE06 missed the measured gap by 0.2 eV on average.", "The remaining notes are on the crystal's structure and ground state.", "In r²SCAN+rVV10, a gap as narrow as this crystal's is often half the real one, or less."]}, "run_times": {"this_property": ["HSE06 single point with band energies, 3 runs (12 atoms, 54 k-points): from 36 s (bands at 9 k-points) to 45 s (bands at 13 k-points) on 16 vCPUs (Intel Xeon), summing to 2.0 min.", "r²SCAN+rVV10 single point with independent-particle optics (12 atoms, 108 k-points, 136 bands, k·p interpolation between the k-points): 2.5 min on 4 vCPUs (Intel Xeon).", "r²SCAN+rVV10 single point with independent-particle optics (12 atoms, 108 k-points, 1 k-point for the optics, 16 empty bands): 52 s on 4 vCPUs (Intel Xeon).", "Together these used 45 vCPU-minutes."]}}